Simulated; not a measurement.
{"formula": "BaAg3Al2", "space_group": "Cmcm", "property": "surface energy and work function", "of": {"face": "(0 0 1)", "terminations": ["BaAg3, with 2 Al at 1.38 Å beneath it as cut", "2 Al, with BaAg3 at 1.38 Å beneath it as cut"]}, "method": {"name": "r²SCAN on a slab", "program": "dft", "known_error": "In our r²SCAN tests, work functions were 0.2 eV too low on average and up to 0.7 (37 faces of 16 crystals), and five elements' mean surface energies within 21% of measurement; compounds' are untested."}, "notes": ["The surface stress is rough: in our test on one face of a metal, it went from 0.8 to 1.9 N/m with the mesh and the thickness.", "The cut breaks 12.3 Ag–Al (2.64 to 2.77 Å), 12.3 Ba–Ag (3.57 to 3.59 Å), 6.2 Ag–Ag (2.98 to 3.00 Å), 4.1 Al–Al (2.76 Å), 4.1 Ba–Al (3.88 Å) and 2.1 Ba–Ba (4.12 Å) bonds per nm², for the two new faces together.", "The slab's two sides differ, so its energy and stress are their means, and any pair of numbers is in the order of the terminations.", "The slab is bare and stoichiometric. A learned potential (PET-OMat) chose its cut and starting positions, from which r²SCAN relaxed it, with its middle held. A reconstruction may have been missed, and no other thickness was tried."], "values": {"mean_surface_energy_J_per_m2": 0.99, "work_function_eV": [3.0, 3.92], "mean_tensile_surface_stress_averaged_over_directions_N_per_m": 0.5, "outer_atoms_move_out_from_slab_middle_A": [{"Ba": 0.0, "Ag": -0.15}, {"Al": -0.11}]}, "structure": {"cell": {"a": 11.107, "b": 8.773, "c": 5.514}, "sites": [["Ba", "4c", 0, 0.1745, 0.25], ["Ag", "4c", 0, 0.5642, 0.25], ["Ag", "8g", 0.1999, 0.7732, 0.25], ["Al", "8e", 0.2958, 0, 0]], "relaxed_in": "r²SCAN", "starting_structure": "a calculated one from the Open Quantum Materials Database", "slab": {"atoms": 24, "thickness_A": 11.0, "surface_cell": {"a": 7.08, "b": 7.08, "gamma": 103.4}}}, "ground_state": {"method": "r²SCAN", "program": "dft", "energy_above_hull_meV_per_atom": 0, "magnetic_order": "none"}, "notes_on_the_results": {"notes": ["Another cut of this face gives 0.97 J/m²."]}, "run_times": {"this_property": ["The learned potential PET-OMat, first guess at the structure, which DFT may not use (12 atoms): 12 s on 4 vCPUs (AMD EPYC).", "The learned potential PET-OMat, screening and relaxations of candidate slabs, 3 runs (at most 112 atoms): from 38 s (1 face) to 7.2 min (14 faces) on 16 vCPUs (AMD EPYC), summing to 8.6 min.", "r²SCAN relaxation in a fixed cell, 6 runs (cell with vacuum): from 28 s (24 atoms, 42 k-points, 4 steps) to 2.2 min (48 atoms, 18 k-points, 4 steps) on 16 vCPUs, summing to 6.6 min.", "r²SCAN single point, 11 runs: from 20 s (12 atoms, 768 k-points) to 86 s (48 atoms, 32 k-points, cell with vacuum) on 16 vCPUs, summing to 10 min.", "Together these used 6.7 vCPU-hours.", "These runs were for 6 cuts of its faces together."]}}